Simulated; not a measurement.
{"formula": "ZrFe6P4", "space_group": "P-6m2", "property": "surface energy and work function", "of": {"face": "(0 0 0 1)", "terminations": ["ZrFe3P, with Fe3P3 at 1.78 Å beneath it as cut", "Fe3P3, with ZrFe3P at 1.78 Å beneath it as cut"]}, "method": {"name": "r²SCAN on a slab", "program": "dft", "known_error": "In our r²SCAN tests on four faces of Fe and Ni, work functions were 0.25 to 1.0 eV too low, and Fe's mean surface energy matched measurement; other magnets' are untested."}, "notes": ["The slab was started in the crystal's magnetic order, and no other was tried at the face.", "The surface stress is rough: in our test on one face of a metal, it went from 0.8 to 1.9 N/m with the mesh and the thickness.", "The moments are sizes, for each element's outermost atoms, however deep those lie. Each is within a sphere whose radius is about 0.4 of its atom's shortest bond, so a change in that bond at the face changes the value by that alone.", "The slab's two sides differ, so its energy and stress are their means, and any pair of numbers is in the order of the terminations.", "The slab is bare and stoichiometric. A learned potential (PET-OMat) chose its cut and starting positions, from which r²SCAN relaxed it, with its middle held. A reconstruction may have been missed, and no other thickness was tried.", "The remaining notes are on the crystal's structure and ground state.", "r²SCAN puts the magnetic metals Cr, Fe and Co too low in energy beside many of their compounds, so one that has been made can seem unstable, most of all where that element is among its competing phases.", "r²SCAN can give a metal moments that are too large, or that the real one lacks, and can choose the wrong order."], "caution": "The crystal's structure or ground state is in some doubt; see the notes after the results.", "structure": {"cell": {"a": 6.533, "c": 3.547}, "sites": [["Zr", "1a", 0, 0, 0], ["Fe", "3j", 0.5407, 0.4593, 0], ["Fe", "3k", 0.2025, 0.7975, 0.5], ["P", "1c", "1/3", "2/3", 0], ["P", "3k", 0.8171, 0.1829, 0.5]], "relaxed_in": "r²SCAN", "starting_structure": "a guess, made by putting other elements into another crystal's structure, and relaxing or resizing it with learned potentials", "slab": {"atoms": 44, "thickness_A": 14.2, "surface_cell": {"a": 6.53, "b": 6.53, "gamma": 120.0}}}, "values": {"mean_surface_energy_J_per_m2": 2.25, "work_function_eV": [4.28, 4.85], "mean_tensile_surface_stress_averaged_over_directions_N_per_m": -1.1, "outer_atoms_move_out_from_slab_middle_A": [{"P": 0.04, "Fe": -0.08, "Zr": -0.08}, {"Fe": -0.04, "P": 0.03}], "moment_within_spheres_of_topmost_atoms_μB": [{"Fe": 2.71}, {"Fe": 2.1}], "their_moment_within_spheres_in_the_crystal_μB": [{"Fe": 2.1}, {"Fe": 1.2}]}, "ground_state": {"method": "r²SCAN", "program": "dft", "energy_above_hull_meV_per_atom": 45, "magnetic_order": "antiferromagnetic"}, "notes_on_the_results": {"notes": ["The cut breaks 24.4 Fe–P (2.30 to 2.36 Å), 16.2 Fe–Fe (2.71 Å), 8.1 Zr–Fe (2.92 Å), 8.1 Zr–P (2.74 Å) and 2.7 Zr–Zr (3.55 Å) bonds per nm², for the two new faces together.", "Another cut of this face gives 2.27 J/m², as the mean of its two sides.", "The remaining notes are on the crystal's structure and ground state.", "In its magnetic order, a distortion shifts atoms by up to 0.03 Å, which is averaged out in the structure that is given."]}, "run_times": {"this_property": ["The learned potential PET-OMat, first guess at the structure, which DFT may not use (22 atoms): 12 s on 4 vCPUs (Intel Xeon).", "The learned potential PET-OMat, screening and relaxations of candidate slabs, 4 runs: from 52 s (at most 96 atoms, 1 face) to 2.4 min (at most 96 atoms, 5 faces) on 16 vCPUs (AMD EPYC), summing to 7.0 min.", "r²SCAN relaxation in a fixed cell, 5 runs (spin-polarised, cell with vacuum): from 2.4 min (44 atoms, 36 k-points, 9 steps) to 17 min (88 atoms, 18 k-points, 12 steps) on 16 vCPUs, summing to 34 min.", "r²SCAN single point, 9 runs (spin-polarised): from 55 s (22 atoms, 810 k-points) to 15 min (22 atoms, 1,215 k-points) on 16 vCPUs (AMD EPYC), summing to 45 min.", "Together these used 23 vCPU-hours.", "These runs were for 5 cuts of its faces together."]}}